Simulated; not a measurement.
{"formula": "Ba4TaAs4", "space_group": "P4_2/nmc", "property": "relaxed structure and formation energy", "method": {"name": "r²SCAN+rVV10", "program": "dft", "known_error": "On compounds with a large volume per atom in our tests, it missed measured formation enthalpies by 0.06 eV per atom and volumes by 1.7% on average. Its competing phases and elements may have used any of our builds. Put on one zero, their energies agreed within 0.13 meV per atom in nine of ten, but about one magnetic run in fifty ended in another state."}, "notes": ["A learned potential took the relaxation's first steps, and DFT finished it. No distortion of lower symmetry was looked for, except any that an order of spins or orbitals brings, so the crystal may be unstable against one.", "The values with spin–orbit coupling rest on a further run, with no atom moved and the spins started along c. All the others leave it out.", "The hull is built from a list of measured and predicted phases of these elements, in the same method. Most of those were relaxed by a learned potential and then loosely by DFT, which in a few left the potential's cell as it was.", "In our tests the cohesive energies of 22 transition metals missed by 0.4 eV per atom on average, and a compound carries its elements' errors in proportion.", "The formation energy is relative to bcc Ba, bcc Ta and grey As.", "r²SCAN+rVV10 can give a metal moments that are too large, or that the real one lacks, and can choose the wrong order."], "caution": "Some of these results are doubtful; see the notes after them.", "values": {"formation_energy_eV_per_atom": -1.165, "energy_above_hull_meV_per_atom": 56, "cohesive_energy_eV_per_atom": 4.44, "band_gap_eV": 0.0, "states_at_fermi_level_per_eV_per_atom": 0.26, "unenhanced_sommerfeld_coefficient_mJ_per_K2_per_mol_of_atoms": 0.61, "density_g_per_cm3": 5.56, "volume_Å3_per_atom": 34.18, "magnetic_order": "ferromagnetic", "kind_of_order_is_decided_in_this_method": true, "net_moment_μB_per_formula_unit": 0.97, "formation_energy_with_spin_orbit_eV_per_atom": -1.167, "band_gap_with_spin_orbit_eV": 0.0, "states_at_fermi_level_with_spin_orbit_per_eV_per_atom": 0.28, "dimensions_of_bonding": 3, "is_polar": false, "nearest_neighbours_Å": {"Ta–As": 2.48, "Ba–As": 3.36}, "neighbours": {"Ba": "6 As at 3.36 to 3.65 Å and 1 Ta at 3.45 Å [BaAs₆ octahedron, angles 69 to 104°]", "Ta": "4 As at 2.48 Å [TaAs₄ tetrahedron]", "As": "1 Ta at 2.48 Å and 6 Ba at 3.36 to 3.65 Å"}, "lowest_mixture_of_other_formulas": [{"formula": "Ba5As4", "space_group": "Cmce", "share_of_atoms": 0.8, "formation_energy_eV_per_atom": -1.375, "structure_is_by_analogy": true}, {"formula": "Ta5As4", "space_group": "I4/m", "share_of_atoms": 0.2, "formation_energy_eV_per_atom": -0.608, "structure_is_from": "the Materials Project"}], "energy_above_that_mixture_meV_per_atom": 56}, "structure": {"origin_choice": 2, "cell": {"a": 9.438, "c": 6.907}, "sites": [["Ba", "8g", 0.25, 0.0299, 0.572], ["Ta", "2a", 0.75, 0.25, 0.75], ["As", "8g", 0.25, 0.5308, 0.0507]], "relaxed_in": "r²SCAN+rVV10", "before_relaxation": {"source": "a calculated one from the Alexandria database", "space_group": "P4_2/nmc", "origin_choice": 2, "cell": {"a": 9.541, "c": 6.99}, "sites": [["Ba", "8g", 0.25, 0.0289, 0.5719], ["Ta", "2a", 0.75, 0.25, 0.75], ["As", "8g", 0.25, 0.531, 0.0508]]}}, "notes_on_the_results": {"notes": ["The states at the Fermi level are averaged over about 0.1 eV. Its bands overlap so little that this average may be what gives it most of them, so they and the Sommerfeld coefficient are only rough.", "Through its 6 As, Ba shares a face with 1 Ta, edges with 12 Ba, and corners with 6 Ba (Ba–As–Ba 161 to 162°) and 3 Ta. Through its 4 As, Ta shares faces with 4 Ba, and corners with 12 Ba.", "Another structure of this formula, one built by analogy with a form of Ba₄TiAs₄, in space group P-43n, lies 9 meV per atom below the crystal. That structure has a formation energy of −1.175 eV per atom and 34.0 Å³ per atom, and is listed with 72 atoms in its primitive cell. On its own mesh of k-points, that structure's gap is zero in r²SCAN+rVV10 (a full calculation may find another magnetic order, and a gap that differs by about 1 eV).", "It has no gap, as the valence and conduction bands overlap, by at least 0.16 eV.", "With spin–orbit coupling it has no gap, as the valence and conduction bands, of both spins together, overlap by at least 0.16 eV. Without it there is none, as they overlap by at least 0.16 eV. The two overlaps come from different k-points, so a change in them needn't all be the coupling's."]}, "run_times": {"relaxation_and_ground_state": ["The learned potential PET-MAD, first guess at the structure, which DFT may not use (18 atoms): 12 s on 4 vCPUs (AMD EPYC).", "r²SCAN+rVV10 single point, 2 runs (18 atoms): 20 s (72 k-points, light settings) and 39 s (16 k-points, spin-polarised) on 4 vCPUs (AMD EPYC).", "r²SCAN+rVV10 single point, 8 runs: from 15 s (18 atoms, 96 k-points, spin-polarised, light settings) to 44 s (36 atoms, 36 k-points, spin-polarised, light settings) on 16 vCPUs, summing to 3.5 min.", "r²SCAN+rVV10 relaxation, 2 runs (18 atoms, 72 k-points): 14 s (4 steps) and 58 s (spin-polarised, 5 steps) on 16 vCPUs.", "r²SCAN+rVV10 single point with band energies, 3 runs (18 atoms, 144 k-points, spin-polarised): from 39 s (bands at 12 k-points) to 90 s (bands at 66 k-points) on 16 vCPUs (Intel Xeon), summing to 2.8 min.", "r²SCAN+rVV10 single point with density of states (18 atoms, 45 k-points, 360-point k-mesh for the density of states, spin-polarised): 47 s on 16 vCPUs (Intel Xeon).", "r²SCAN+rVV10+SOC single point with density of states (18 atoms, 45 k-points, 360-point k-mesh for the density of states): 2.9 min on 16 vCPUs (Intel Xeon).", "r²SCAN+rVV10+SOC single point with band energies (18 atoms, 45 k-points, bands at 16 k-points): 1.7 min on 16 vCPUs (Intel Xeon).", "Together these used 3.5 vCPU-hours."]}}